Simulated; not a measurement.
{"formula": "Sr3CuIrO6", "space_group": "C2/c", "property": "surface energy and band edges", "of": {"face": "(1 1 0)", "terminations": ["O, with Sr at 0.11 Å beneath it as cut", "SrO, with O at 0.23 Å beneath it as cut"]}, "method": {"name": "r²SCAN on a slab, with HSE06 for the band edges that are marked so", "program": "dft", "known_error": "Magnets with a gap are untested, and on ten faces of other crystals ionisation energies were on average 0.8 eV too low in r²SCAN and 0.4 eV off in HSE06, and up to 1.7 and 1.1 too low."}, "notes": ["The slab was started in the crystal's magnetic order, and no other was tried at the face.", "The moments are sizes, for each element's outermost atoms, however deep those lie. Each is within a sphere whose radius is about 0.4 of its atom's shortest bond, so a change in that bond at the face changes the value by that alone.", "The cut breaks 22.2 Sr–O (2.49 to 2.80 Å), 2.2 Cu–O (1.98 Å) and 2.2 Ir–O (2.02 Å) bonds per nm², for the two new faces together.", "The slab's two sides differ, so its energy and stress are their means, and any pair of numbers is in the order of the terminations.", "The slab's atoms weren't shaken in DFT, so any distortion that orders the orbitals at the face may have been missed. In our tests with a U on six faces whose ions have a choice of orbitals, shaking lowered two surface energies, by 12 and 23%.", "The slab is bare and stoichiometric. A learned potential (PET-OMat) chose its cut and starting positions, from which r²SCAN relaxed it, with its middle held. A reconstruction may have been missed.", "The values leave out spin–orbit coupling.", "The remaining notes are on the crystal's structure and ground state.", "The magnetic orders were compared without spin–orbit coupling, which is strong on Ir, and can change which is lowest.", "r²SCAN can choose the wrong magnetic order, or give one to a crystal that really has none."], "caution": "The crystal's structure or ground state is in some doubt; see the notes after the results.", "values": {"mean_surface_energy_J_per_m2": 1.14, "ionisation_energy_eV": [3.44, 3.37], "electron_affinity_eV": [3.1, 3.03], "ionisation_energy_hse06_eV": [4.09, 4.2], "electron_affinity_hse06_eV": [2.47, 2.58], "mean_tensile_surface_stress_averaged_over_directions_N_per_m": 0.3, "outer_atoms_move_out_from_slab_middle_A": [{"O": -0.16}, {"Sr": -0.22, "O": -0.08}], "moment_within_spheres_of_topmost_atoms_μB": [{"Cu": 0.03, "Ir": 0.73}, {"Cu": 0.6, "Ir": 0.41}], "their_moment_within_spheres_in_the_crystal_μB": [{"Cu": 0.59, "Ir": 0.46}, {"Cu": 0.59, "Ir": 0.46}]}, "structure": {"cell": {"a": 9.299, "b": 9.75, "c": 6.697, "beta": 91.29}, "sites": [["Sr", "4e", 0, 0.1033, 0.25], ["Sr", "8f", 0.1858, 0.4239, 0.3762], ["Cu", "4e", 0, 0.6875, 0.25], ["Ir", "4c", 0.25, 0.25, 0], ["O", "8f", 0.057, 0.3412, 0.0353], ["O", "8f", 0.1463, 0.0757, 0.9298], ["O", "8f", 0.2109, 0.3178, 0.7159]], "relaxed_in": "r²SCAN", "starting_structure": "a measured one from the Crystallography Open Database", "slab": {"atoms": 66, "thickness_A": 20.2, "surface_cell": {"a": 6.7, "b": 6.74, "gamma": 89.1}}}, "ground_state": {"method": "r²SCAN", "program": "dft", "energy_above_hull_meV_per_atom": 0, "magnetic_order": "antiferromagnetic"}, "notes_on_the_results": {"notes": ["Another cut of this face gives 1.13 J/m², as the mean of its two sides.", "The remaining notes are on the crystal's structure and ground state.", "Without a U, the gap in r²SCAN of a compound with moments on an open d shell can be several times too narrow."]}, "run_times": {"this_property": ["The learned potential PET-OMat, first guess at the structure, which DFT may not use (22 atoms): 11 s on 4 vCPUs (Intel Xeon).", "The learned potential PET-OMat, screening and relaxations of candidate slabs, 3 runs (at most 96 atoms): from 83 s (1 face) to 12 min (15 faces) on 16 vCPUs (AMD EPYC), summing to 19 min.", "r²SCAN relaxation in a fixed cell, 8 runs (spin-polarised, cell with vacuum): from 2.7 min (44 atoms, 16 k-points, 7 steps) to 7.2 min (110 atoms, 12 k-points, 4 steps) on 16 vCPUs (AMD EPYC), summing to 35 min.", "r²SCAN single point, 17 runs (spin-polarised): from 49 s (22 atoms, 120 k-points) to 8.3 min (110 atoms, 20 k-points, cell with vacuum) on 16 vCPUs (AMD EPYC), summing to 49 min.", "r²SCAN single point with band energies, 6 runs (spin-polarised): from 14 s (22 atoms, 3×3×3 k-mesh, bands at 1 k-point) to 11 min (110 atoms, 20 k-points, bands at 17 k-points, cell with vacuum) on 16 vCPUs (AMD EPYC), summing to 33 min.", "HSE06 single point with band energies (22 atoms, 3×3×3 k-mesh, bands at 1 k-point, spin-polarised): 68 s on 16 vCPUs (AMD EPYC).", "HSE06 single point, 4 runs (spin-polarised, cell with vacuum): from 4.5 min (44 atoms, 9 k-points) to 11 min (66 atoms, 6 k-points) on 16 vCPUs (AMD EPYC), summing to 32 min.", "Together these used 45 vCPU-hours.", "These runs were for 4 cuts of its faces together."]}}